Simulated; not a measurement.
{"formula": "Ba2SbO2SI", "space_group": "P2_1/m", "property": "spin–orbit splittings at the band edges", "method": {"name": "r²SCAN with spin–orbit coupling", "program": "dft", "known_error": "In our tests on 11 semiconductors with no atom heavier than tellurium, r²SCAN's split-off energies were typically 5% under the measured ones (in Carrier and Wei, arXiv:cond-mat/0403409), while its gaps are usually too narrow, and its spin splittings have had only one test against measurement (Sakano et al., arXiv:1205.3005)."}, "notes": ["The bands, and so the gap, were made self-consistent with spin–orbit coupling, with no atom moved.", "The crystal has an inversion, which with time reversal keeps every level twofold, so no band's spins are split.", "Coordinates of k are in the reciprocal axes of the conventional cell.", "The remaining notes are on the crystal's structure and ground state.", "The gap in r²SCAN+rVV10 is typically 20 to 30% too narrow, by our tests."], "values": {"r²SCAN_gap_without_the_coupling_eV": 2.92, "r²SCAN_gap_with_the_coupling_eV": 2.89, "valence_top_at": "zone-boundary point k = (0, 0, 0.5)", "conduction_bottom_at": "Γ", "valence_spin_splitting_meV": 0, "valence_spin_splitting_coefficient_α_eV_Å": 0, "conduction_spin_splitting_meV": 0, "conduction_spin_splitting_coefficient_α_eV_Å": 0}, "structure": {"cell": {"a": 7.739, "b": 6.052, "c": 8.004, "beta": 92.65}, "sites": [["Ba", "2e", 0.0814, 0.25, 0.3423], ["Ba", "2e", 0.3342, 0.25, 0.8215], ["Sb", "2e", 0.6367, 0.25, 0.4666], ["O", "4f", 0.2041, 0.5121, 0.5838], ["S", "2e", 0.4716, 0.25, 0.2012], ["I", "2e", 0.8656, 0.25, 0.8992]], "relaxed_in": "r²SCAN+rVV10", "starting_structure": "a calculated one from the Open Quantum Materials Database"}, "ground_state": {"method": "r²SCAN+rVV10", "program": "dft", "energy_above_hull_meV_per_atom": 0, "magnetic_order": "none"}, "notes_on_the_results": {"notes": ["Without the coupling, neither edge is a threefold level that lies clear of the other bands, so no split-off energy is given."]}, "run_times": {"this_property": ["r²SCAN single point (14 atoms, 32 k-points): 13 s on 4 vCPUs (Intel Xeon).", "r²SCAN single point (14 atoms, 120 k-points): 7 s on 16 vCPUs (AMD EPYC).", "r²SCAN single point with band energies, 2 runs (14 atoms, 32 k-points): 7 s (bands at 40 k-points) and 21 s (bands at 84 k-points) on 16 vCPUs.", "r²SCAN single point with band energies (14 atoms, 32 k-points, bands at 10 k-points): 31 s on 4 vCPUs (Intel Xeon).", "r²SCAN+SOC single point with band energies (14 atoms, 32 k-points, with a search for the band edges over many further k-points): 13 s on 16 vCPUs (AMD EPYC).", "Together these used 16 vCPU-minutes."]}}